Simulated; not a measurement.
{"formula": "MnNi4Ga3", "space_group": "R-3m", "property": "surface energy and work function", "of": {"face": "(1 0 -1 1)", "termination": "half a plane of Ga, with Ni at 0.43 Å, Ga at 0.86 Å, Ni at 1.29 Å and Mn at 1.74 Å beneath it as cut"}, "method": {"name": "r²SCAN on a slab", "program": "dft", "known_error": "In our r²SCAN tests on four faces of Fe and Ni, work functions were 0.25 to 1.0 eV too low, and Fe's mean surface energy matched measurement; other magnets' are untested."}, "notes": ["The slab was started in the crystal's magnetic order, and no other was tried at the face.", "The surface stress is rough: in our test on one face of a metal, it went from 0.8 to 1.9 N/m with the mesh and the thickness.", "The moments are sizes, for each element's outermost atoms, however deep those lie. Each is within a sphere whose radius is about 0.4 of its atom's shortest bond, so a change in that bond at the face changes the value by that alone.", "The cut leaves half of one plane on each side, and a face that ends in a whole plane can have very different values.", "The cut breaks 36.2 Ni–Ga (2.45 to 2.54 Å), 10.9 Ga–Ga (2.93 Å), 10.9 Ni–Ni (2.82 to 2.88 Å), 7.2 Mn–Ga (2.84 Å) and 7.2 Mn–Ni (2.51 Å) bonds per nm², for the two new faces together.", "The slab is bare and stoichiometric. A learned potential (PET-OMat) chose its cut and starting positions, from which r²SCAN relaxed it. A reconstruction may have been missed, and no other thickness was tried.", "The remaining notes are on the crystal's structure and ground state.", "r²SCAN can give a metal moments that are too large, or that the real one lacks, and can choose the wrong order."], "structure": {"cell": {"a": 4.072, "c": 20.029}, "sites": [["Mn", "3a", 0, 0, 0], ["Ni", "6c", 0, 0, 0.1276], ["Ni", "6c", 0, 0, 0.3776], ["Ga", "3b", 0, 0, 0.5], ["Ga", "6c", 0, 0, 0.2536]], "relaxed_in": "r²SCAN", "starting_structure": "a calculated one from the Alexandria database", "slab": {"atoms": 48, "thickness_A": 10.4, "surface_cell": {"a": 7.08, "b": 8.14, "gamma": 73.3}}}, "values": {"surface_energy_J_per_m2": 1.92, "work_function_eV": 4.59, "tensile_surface_stress_averaged_over_directions_N_per_m": 2.3, "outer_atoms_move_out_from_slab_middle_A": {"Ga": -0.16}, "moment_within_spheres_of_topmost_atoms_μB": {"Ni": 0.52, "Mn": 3.67}, "their_moment_within_spheres_in_the_crystal_μB": {"Ni": 0.38, "Mn": 3.7}}, "ground_state": {"method": "r²SCAN", "program": "dft", "energy_above_hull_meV_per_atom": 26, "magnetic_order": "ferromagnetic"}, "notes_on_the_results": {"notes": ["Another cut of this face gives 1.88 J/m², as the mean of its two sides.", "Another cut of this face gives 1.86 J/m², as the mean of its two sides.", "Another cut of this face gives 1.85 J/m², as the mean of its two sides."]}, "run_times": {"this_property": ["The learned potential PET-OMat, first guess at the structure, which DFT may not use (8 atoms): 9 s on 4 vCPUs (AMD EPYC).", "The learned potential PET-OMat, screening and relaxations of candidate slabs, 3 runs (at most 96 atoms): from 33 s (1 face) to 3.6 min (15 faces) on 16 vCPUs, summing to 4.7 min.", "r²SCAN relaxation in a fixed cell, 8 runs (spin-polarised, cell with vacuum): from 26 s (16 atoms, 81 k-points, 4 steps) to 7.5 min (48 atoms, 30 k-points, 5 steps) on 16 vCPUs, summing to 29 min.", "r²SCAN single point (48 atoms, 70 k-points, spin-polarised, cell with vacuum): 8 s on one H100 GPU.", "r²SCAN single point, 12 runs (spin-polarised): from 40 s (16 atoms, 196 k-points, cell with vacuum) to 21 min (48 atoms, 56 k-points, cell with vacuum) on 16 vCPUs, summing to 57 min.", "Together these used 24 vCPU-hours and 8 s of an H100.", "These runs were for 8 cuts of its faces together."]}}